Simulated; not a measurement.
{"formula": "MgPdAgAl", "space_group": "F-43m", "property": "relaxed structure and formation energy", "method": {"name": "r²SCAN", "program": "dft", "known_error": "On alloys and other crystals with few anions or none in our tests, it missed measured formation enthalpies by 0.05 eV per atom and volumes by 1.5% on average. Its competing phases and elements may have used any of our builds. Put on one zero, their energies agreed within 0.13 meV per atom in nine of ten, but about one magnetic run in fifty ended in another state."}, "notes": ["A learned potential took the relaxation's first steps, and DFT finished it. No distortion of lower symmetry was looked for, except any that an order of spins or orbitals brings, so the crystal may be unstable against one.", "The hull is built from a list of measured and predicted phases of these elements, in the same method. Most of those were relaxed by a learned potential and then loosely by DFT, which in a few left the potential's cell as it was.", "In our tests the cohesive energies of 22 transition metals missed by 0.4 eV per atom on average, and a compound carries its elements' errors in proportion.", "The states at the Fermi level are averaged over about 0.1 eV.", "The formation energy is relative to hcp Mg, fcc Pd (ferromagnetic in r²SCAN, unlike the real metal; the moments lower that metal by about 10 meV per Pd atom), fcc Ag and fcc Al.", "Our list of phases has no other structure of this formula, so none was compared."], "structure": {"cell": {"a": 6.317}, "sites": [["Mg", "4a", 0, 0, 0], ["Pd", "4c", 0.25, 0.25, 0.25], ["Ag", "4d", 0.75, 0.75, 0.75], ["Al", "4b", 0.5, 0.5, 0.5]], "relaxed_in": "r²SCAN", "before_relaxation": {"source": "a calculated one from the Open Quantum Materials Database", "space_group": "F-43m", "cell": {"a": 6.35}, "sites": [["Mg", "4a", 0, 0, 0], ["Pd", "4c", 0.25, 0.25, 0.25], ["Ag", "4d", 0.75, 0.75, 0.75], ["Al", "4b", 0.5, 0.5, 0.5]]}}, "values": {"formation_energy_eV_per_atom": -0.497, "energy_above_hull_meV_per_atom": 72, "cohesive_energy_eV_per_atom": 3.56, "band_gap_eV": 0.0, "states_at_fermi_level_per_eV_per_atom": 0.28, "unenhanced_sommerfeld_coefficient_mJ_per_K2_per_mol_of_atoms": 0.66, "density_g_per_cm3": 7.0, "volume_Å3_per_atom": 15.76, "magnetic_order": "none", "dimensions_of_bonding": 3, "is_polar": false, "nearest_neighbours_Å": {"Mg–Ag": 2.74, "Mg–Pd": 2.74, "Pd–Al": 2.74}, "neighbours": {"Mg": "4 Ag at 2.74 Å, 4 Pd at 2.74 Å and 6 Al at 3.16 Å", "Pd": "4 Mg at 2.74 Å, 4 Al at 2.74 Å and 6 Ag at 3.16 Å", "Ag": "4 Mg at 2.74 Å, 4 Al at 2.74 Å and 6 Pd at 3.16 Å", "Al": "4 Pd at 2.74 Å, 4 Ag at 2.74 Å and 6 Mg at 3.16 Å"}, "lowest_mixture_of_other_formulas": [{"formula": "MgAg", "space_group": "Pm-3m", "share_of_atoms": 0.5, "formation_energy_eV_per_atom": -0.211, "structure_is_from": "the Materials Project"}, {"formula": "PdAl", "space_group": "P2_13", "share_of_atoms": 0.5, "formation_energy_eV_per_atom": -0.926, "structure_is_from": "the Materials Project"}], "energy_above_that_mixture_meV_per_atom": 72}, "notes_on_the_results": {"notes": ["No lower state came from starting with parallel spins."]}, "run_times": {"relaxation_and_ground_state": ["The learned potential PET-MAD, first guess at the structure, which DFT may not use (4 atoms): 9 s on 4 vCPUs (AMD EPYC).", "r²SCAN single point, 4 runs (4 atoms): from 4 s (5×5×5 k-mesh, spin-polarised) to 7 s (8×8×8 k-mesh, spin-polarised, light settings) on 4 vCPUs, summing to 23 s.", "r²SCAN relaxation, 2 runs (4 atoms, 4 steps): 7 s (9×9×9 k-mesh) and 23 s (15×15×15 k-mesh) on 4 vCPUs.", "r²SCAN single point with band energies (4 atoms, 9×9×9 k-mesh, bands at 132 k-points): 8 s on 4 vCPUs (AMD EPYC).", "Together these used 4.7 vCPU-minutes."]}}